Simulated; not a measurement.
{"formula": "Ba3Al2Ge2", "space_group": "Immm", "property": "pair of antisites", "of": {"defect": "Al and Ge on each other's sites", "charge": 0}, "method": {"name": "r²SCAN supercell, relaxed in a fixed cell", "program": "dft", "known_error": "It wasn't checked against measurement; in our tests larger cells changed it by up to 0.52 eV, and may change it by more where the two atoms aren't neighbours or leave their sites."}, "notes": ["Two nearby atoms of unlike elements, from among Al, Ba and Ge, were exchanged in a supercell of 56 atoms that repeats every 10.1 Å, and all atoms were relaxed in the fixed cell.", "An element's sites are numbered in the order in which the structure lists them."], "values": {"energy_to_exchange_two_nearby_atoms_eV": 0.55}, "structure": {"cell": {"a": 4.348, "b": 5.165, "c": 20.018}, "sites": [["Ba", "2a", 0, 0, 0], ["Ba", "4j", 0.5, 0, 0.1839], ["Al", "4i", 0, 0, 0.4353], ["Ge", "4j", 0.5, 0, 0.3651]], "relaxed_in": "r²SCAN", "starting_structure": "a calculated one from the Materials Project"}, "ground_state": {"method": "r²SCAN", "program": "dft", "energy_above_hull_meV_per_atom": 0, "magnetic_order": "none"}, "notes_on_the_results": {"notes": ["The cheapest pair that stays exchanged is Al–Ge (2.59 Å), whose exchange takes 0.55 eV.", "The mean distance to the atoms that were nearest to each site goes from 2.59 to 2.58 Å with Ge on Al's site (2 Al and 1 Ge) and from 2.59 to 2.61 Å with Al on Ge's site (1 Ge and 1 Al).", "A learned potential (PET-OMat) gave DFT its first guesses, and found no other low minimum by pushing the atoms around this pair, leaving aside any in which it goes back. Also relaxed: Ba1–Ge (5.73 Å), 4.97 eV higher. Ba2–Ge (3.52 Å), Al–Ba1 (3.62 Å), Ba1–Ge (3.74 Å) and another Al–Ba1 (3.62 Å) don't count, since on relaxing one of the two atoms goes back to its own site. Further pairs were relaxed only with that potential, which puts Al–Ba2 (3.52 Å) and Ba2–Ge (3.63 Å) higher, though it can misrank them."]}, "run_times": {"this_property": ["The learned potential PET-OMat, relaxations of a supercell with an antisite pair, 2 runs (56 atoms): 46 s (6 defect positions) and 50 s (2 defect positions) on 16 vCPUs (Intel Xeon).", "r²SCAN relaxation in a fixed cell, 8 runs (56 atoms, 8 k-points): from 27 s (4 steps) to 3.0 min (28 steps) on 16 vCPUs (AMD EPYC), summing to 10 min.", "r²SCAN single point, 3 runs: from 33 s (7 atoms, 864 k-points) to 2.7 min (56 atoms, 108 k-points) on 16 vCPUs (AMD EPYC), summing to 5.6 min.", "r²SCAN single point (7 atoms, 64 k-points): 5 s on 4 vCPUs (AMD EPYC).", "Together these used 4.7 vCPU-hours.", "Its runs, timed or not, include those on the perfect crystal."]}}